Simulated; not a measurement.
{"formula": "Tb2Ni3B6", "space_group": "Cmmm", "property": "relaxed structure and formation energy", "method": {"name": "r²SCAN", "program": "our DFT code", "known_error": "On magnetic metals in our tests, it missed measured formation enthalpies by 0.08 eV per atom and volumes by 2% on average. Its competing phases and elements may have used one too. Put on one zero, their energies agreed within 0.13 meV per atom in nine of ten, but about one magnetic run in fifty ended in another state."}, "notes": ["A learned potential took the relaxation's first steps, and DFT finished it. No distortion of lower symmetry was looked for, except any that an order of spins or orbitals brings, so the crystal may be unstable against one.", "The hull is built from a list of measured and predicted phases of these elements, in the same method. Most of those were relaxed by a learned potential and then loosely by DFT, which in a few left the potential's cell as it was.", "The states at the Fermi level are averaged over about 0.1 eV.", "A label such as Ni1 counts that element's sites, in the structure's order.", "Our list of phases has no other structure of this formula, so none was compared.", "Tb is calculated as trivalent, with its 4f electrons held in the core, so their moment and levels are left out. Its PAW file is pslibrary's, regenerated with an added f projector that was set by agreement with VASP.", "Holding 4f in the core leaves false steps in formation energy from one lanthanide to the next. The energy above the hull mostly cancels these steps. A frozen 4f shell overstates the lanthanides' contraction. In our r²SCAN tests against measured cells, insulators' volumes were typically 2% too large with Pr or Nd and 1 to 2% too small with Dy to Tm, against 0.5% too large with Y, La or Lu."], "caution": "Some of these results are doubtful; see the notes after them.", "structure": {"cell": {"a": 7.723, "b": 8.643, "c": 3.469}, "sites": [["Tb", "4i", 0, 0.2253, 0], ["Ni", "2c", 0.5, 0, 0.5], ["Ni", "4g", 0.2734, 0, 0], ["B", "4h", 0.1134, 0, 0.5], ["B", "8q", 0.2347, 0.3512, 0.5]], "relaxed_in": "r²SCAN", "before_relaxation": {"source": "a calculated one from the Materials Project", "space_group": "Cmmm", "cell": {"a": 7.73, "b": 8.68, "c": 3.489}, "sites": [["Tb", "4i", 0, 0.2245, 0], ["Ni", "2c", 0.5, 0, 0.5], ["Ni", "4g", 0.2732, 0, 0], ["B", "4h", 0.1132, 0, 0.5], ["B", "8q", 0.2354, 0.3501, 0.5]]}}, "values": {"formation_energy_eV_per_atom": -0.611, "energy_above_hull_meV_per_atom": 14, "band_gap_eV": 0.0, "states_at_fermi_level_per_eV_per_atom": 0.31, "unenhanced_sommerfeld_coefficient_mJ_per_K2_per_mol_of_atoms": 0.74, "density_g_per_cm3": 8.01, "volume_Å3_per_atom": 10.53, "magnetic_order_without_4f_moments": "ferromagnetic", "kind_of_order_is_decided_in_this_method": false, "net_moment_without_4f_moments_μB_per_formula_unit": 0.57, "dimensions_of_bonding": 3, "is_polar": false, "nearest_neighbours_Å": {"B–B": 1.74, "Ni–B": 2.13, "Tb–B": 2.73}, "neighbours": {"Tb": "12 B (4 at 2.73, 4 at 2.75 and 4 at 2.76 Å), 6 Ni (2 at 2.87, 2 at 2.94 and 2 at 2.95 Å) and 2 Tb at 3.47 Å", "Ni1": "4 B at 2.22 Å, 4 Ni at 2.46 Å and 4 Tb at 2.94 Å", "Ni2": "6 B (2 at 2.13 and 4 at 2.16 Å), 2 Ni at 2.46 Å and 4 Tb (2 at 2.87 and 2 at 2.95 Å)", "B1": "3 B (2 at 1.74 and 1 at 1.75 Å), 2 Ni at 2.13 Å and 4 Tb at 2.75 Å", "B2": "2 B at 1.74 and 1.77 Å (130° apart), 3 Ni (2 at 2.16 and 1 at 2.22 Å) and 4 Tb (2 at 2.73 and 2 at 2.76 Å)"}, "lowest_mixture_of_other_formulas": [{"formula": "TbNiB4", "space_group": "I4/mmm", "share_of_atoms": 0.545, "formation_energy_eV_per_atom": -0.645, "structure_is_from": "the Materials Project"}, {"formula": "TbNi2B2", "space_group": "C2/c", "share_of_atoms": 0.455, "formation_energy_eV_per_atom": -0.602, "structure_is_from": "the Materials Project"}], "energy_above_that_mixture_meV_per_atom": 14}, "notes_on_the_results": {"notes": ["The formation energy is relative to hcp Tb (taken without spin, though weak 5d moments would lower it by about 20 meV per atom), ferromagnetic fcc Ni and α-rhombohedral B.", "The relaxed crystal is itself among the listed phases, one from the Materials Project, and the Materials Project or the COD lists a sample in its space group.", "The magnetic order is undecided, since the lowest states are too close to rank with confidence. DFT often gives a metal weak moments, outside its 4f shells, that the real one lacks, so this one's may not be real."]}, "run_times": {"relaxation_and_ground_state": ["The learned potential PET-OMat, first guess at the structure, which DFT may not use (11 atoms): 13 s on 4 vCPUs (AMD EPYC).", "Our DFT code, r²SCAN single point, 8 runs (11 atoms): from 9 s (288 k-points, light settings) to 21 s (784 k-points) on 4 vCPUs (AMD EPYC), summing to 1.8 min.", "Our DFT code, r²SCAN single point, 6 runs (spin-polarised): from 8 s (11 atoms, 768 k-points) to 28 s (22 atoms, 384 k-points) on 16 vCPUs (AMD EPYC), summing to 93 s.", "Our DFT code, r²SCAN relaxation, 3 runs (11 atoms): from 12 s (350 k-points, 5 steps) to 16 s (350 k-points, spin-polarised, 4 steps) on 16 vCPUs (AMD EPYC), summing to 43 s.", "Our DFT code, r²SCAN single point, 4 runs (spin-polarised, light settings): from 16 s (22 atoms, 144 k-points) to 82 s (44 atoms, 72 k-points) on 16 vCPUs (AMD EPYC), summing to 2.3 min.", "Our DFT code, r²SCAN single point with band energies (11 atoms, 768 k-points, bands at 322 k-points, spin-polarised): 28 s on 16 vCPUs (AMD EPYC).", "Together these used 89 vCPU-minutes."]}}